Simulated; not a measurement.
{"formula": "C6H5BrN2O2", "space_group": "Pna2_1", "property": "electric field gradients and quadrupole couplings", "method": {"name": "r²SCAN+rVV10", "program": "dft", "known_error": "In our tests on 74 crystals, 83 quadrupole couplings of various elements lay typically 10% from the measured ones, and within 25% four times in five, though small ones can be far off."}, "notes": ["The gradients are for atoms at rest. Vzz is the tensor's principal value of largest size. A coupling is the size of eQVzz/h, for the isotope's tabulated quadrupole moment Q (Stone, IAEA, INDC(NDS)-0833, 2021). A site's number counts its element's sites in the structure's order.", "Our tests had no ²H, and no ¹⁴N in a molecule. Where water or a CH₃, NH₃ or NH₄ group turns, a measured coupling is an average, and can be far smaller.", "The remaining notes are on the crystal's structure and ground state.", "In a crystal of molecules, the gap in r²SCAN+rVV10 was typically 35 to 45% narrower than by G₀W₀ in our tests."], "caution": "Some of these results are doubtful; see the notes after them.", "values": {"sites": {"C1": {"Vzz_1e21_V_per_m2": 3.07, "asymmetry": 0.3}, "C2": {"Vzz_1e21_V_per_m2": 2.04, "asymmetry": 0.51}, "C3": {"Vzz_1e21_V_per_m2": 2.69, "asymmetry": 0.79}, "C4": {"Vzz_1e21_V_per_m2": 2.72, "asymmetry": 0.89}, "C5": {"Vzz_1e21_V_per_m2": 3.12, "asymmetry": 0.69}, "C6": {"Vzz_1e21_V_per_m2": 3.31, "asymmetry": 0.26}, "H1": {"Vzz_1e21_V_per_m2": 3.31, "asymmetry": 0.17, "isotope": "2H", "quadrupole_coupling_size_MHz": 0.229, "highest_NQR_line_MHz": 0.181}, "H2": {"Vzz_1e21_V_per_m2": 2.82, "asymmetry": 0.05, "isotope": "2H", "quadrupole_coupling_size_MHz": 0.195, "highest_NQR_line_MHz": 0.148}, "H3": {"Vzz_1e21_V_per_m2": 2.81, "asymmetry": 0.09, "isotope": "2H", "quadrupole_coupling_size_MHz": 0.194, "highest_NQR_line_MHz": 0.15}, "H4": {"Vzz_1e21_V_per_m2": 3.42, "asymmetry": 0.15, "isotope": "2H", "quadrupole_coupling_size_MHz": 0.236, "highest_NQR_line_MHz": 0.186}, "H5": {"Vzz_1e21_V_per_m2": 2.91, "asymmetry": 0.03, "isotope": "2H", "quadrupole_coupling_size_MHz": 0.201, "highest_NQR_line_MHz": 0.152}, "O1": {"Vzz_1e21_V_per_m2": -21.8, "asymmetry": 0.76, "isotope": "17O", "quadrupole_coupling_size_MHz": 13.5, "highest_NQR_line_MHz": 3.72}, "O2": {"Vzz_1e21_V_per_m2": -21.4, "asymmetry": 0.81, "isotope": "17O", "quadrupole_coupling_size_MHz": 13.2, "highest_NQR_line_MHz": 3.61}, "N1": {"Vzz_1e21_V_per_m2": -2.35, "asymmetry": 0.34, "isotope": "14N", "quadrupole_coupling_size_MHz": 1.16, "highest_NQR_line_MHz": 0.97}, "N2": {"Vzz_1e21_V_per_m2": -7.28, "asymmetry": 0.35, "isotope": "14N", "quadrupole_coupling_size_MHz": 3.6, "highest_NQR_line_MHz": 3.01}, "Br": {"Vzz_1e21_V_per_m2": 76.0, "asymmetry": 0.06, "Vzz_axis": "towards a neighbouring C", "isotope": "79Br", "quadrupole_coupling_size_MHz": 568, "highest_NQR_line_MHz": 284}}}, "structure": {"cell": {"a": 10.951, "b": 16.635, "c": 3.8}, "sites": [["C", "4a", 0.135, 0.1032, 0], ["C", "4a", 0.1453, 0.6287, 0.145], ["C", "4a", 0.1745, 0.1805, 0.9174], ["C", "4a", 0.1817, 0.5494, 0.2247], ["C", "4a", 0.2065, 0.039, 0.9036], ["C", "4a", 0.216, 0.6936, 0.2383], ["H", "4a", 0.043, 0.4971, -0.0448], ["H", "4a", 0.0502, 0.0945, 0.1404], ["H", "4a", 0.0604, 0.6386, 0.0047], ["H", "4a", 0.1425, 0.4299, 0.1403], ["H", "4a", 0.1871, 0.7541, 0.1762], ["O", "4a", 0.0109, 0.2346, 0.2145], ["O", "4a", 0.1352, 0.3157, 0.9456], ["N", "4a", 0.1021, 0.2474, 0.0323], ["N", "4a", 0.108, 0.4865, 0.1404], ["Br", "4a", 0.1546, 0.9338, 0.0226]], "relaxed_in": "r²SCAN+rVV10", "starting_structure": "a measured one from the Crystallography Open Database"}, "ground_state": {"method": "r²SCAN+rVV10", "program": "dft", "energy_above_hull_meV_per_atom": 436, "magnetic_order": "none"}, "notes_on_the_results": {"notes": ["Among the atoms of Br, Vzz lies along 4 different directions.", "By Löwdin's projections, Br's p orbital along the axis of Vzz holds 1.19 electrons, and the two across it 1.93 each on average. These counts move charge from anions to cations, so they compare only between sites with like neighbours, and to about 0.03 electron. In our tests such counts followed large changes of a gradient, but not always those of about 10%.", "Where the asymmetry is near 1, Vzz's sign and axis say little.", "The remaining notes are on the crystal's structure and ground state.", "Its volume ends 6% smaller than in the measured structure from which it began. The calculation leaves out thermal and zero-point expansion."]}, "run_times": {"this_property": ["r²SCAN+rVV10 single point with electric field gradients (64 atoms, 60 k-points): 51 s on 16 vCPUs (Intel Xeon).", "r²SCAN+rVV10 single point (64 atoms, 60 k-points): 62 s on 16 vCPUs (Intel Xeon).", "Together these used 30 vCPU-minutes."]}}